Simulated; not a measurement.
{"formula": "BaSnO3", "space_group": "Pm-3m", "property": "the elastic constants, and the bulk, shear and Young's moduli", "method": {"name": "small strains, starting from the crystal as relaxed in RPBE", "program": "our DFT code", "run_in": "RPBE", "as_run": ["Our DFT code strained the relaxed crystal, in RPBE."], "in_general": "The cell is strained slightly along each independent direction, its atoms are relaxed, and the elastic constants are read from the stresses, in the ground state's own method and magnetic order. The moduli are Hill's means for a dense polycrystal at 0 K. They say how a perfect crystal gives at first, and nothing of when it yields or breaks. Our DFT code, VASP or ABINIT gives the forces and stresses, and our own scripts fit the constants to them. Outside our DFT code they also relax the atoms, and they correct VASP's stress for its cutoff."}, "notes": ["Our DFT code strained the relaxed crystal, in RPBE."], "structure": {"cell": {"a": 4.215}, "sites": [["Ba", "1a", 0, 0, 0], ["Sn", "1b", 0.5, 0.5, 0.5], ["O", "3c", 0, 0.5, 0.5]], "relaxed_in": "RPBE", "starting_structure": "a measured one from the Crystallography Open Database"}, "values": {"bulk_modulus_in_GPa": 121, "shear_modulus_in_GPa": 83, "Young's_modulus_in_GPa": 202}, "notes_on_the_results": {"notes": ["Elastic constants in GPa (atoms relaxed under strains of about 1%): C₁₁ = 226, C₁₂ = 68.7, C₄₄ = 85.5.", "A polycrystal, by Hill's mean: bulk modulus 121 GPa, shear modulus 82.6 GPa, Young's modulus 202 GPa, Poisson's ratio 0.22."]}, "run_times": {"this_calculation": ["Our DFT code, RPBE relaxation in a fixed cell for the elastic constants, 2 runs (5 atoms, 16×16×16 k-mesh, 1 step): 9 to 22 s each on 16 vCPUs (Intel Xeon)."]}}